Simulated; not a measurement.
{"material": "amorphous SiO₂/largely crystalline HfO₂ with an oxide layer of 75% Ti and 25% Ta", "family": "dipole layers between amorphous silica and largely crystalline hafnia", "design": {"dopant": "Ti", "codopant": "Ta", "share": 25}, "added_cations_1e14_per_cm2": {"Ta": 1.81, "Ti": 5.44}, "method": "Learned potentials made this structure. NEP89 quenched the two films, and PET-MAD relaxed them, and then, with every mass set to 25 u, melted the middle of the stack at 5000 K, held it at 3200 K for 4.5 ps, cooled it to 1400 K in 9 ps and then to 100 K, and relaxed it. r²SCAN at 500 eV (PAW, Γ point, dipole correction) then relaxed it for up to 12 steps, towards 0.12 eV/Å. Atoms tagged 0 stayed where the potentials put them, and those tagged 2 moved as one body. The undoped stacks' and crystalline oxides' values were calculated beforehand in the DFT code, with the same PAW files. A threshold shift is the vacuum step of a blank, which is the same stack with a layer of HfO₂, less this stack's.", "check_against_measurements": "This method missed its check: for six elements, differences between mean shifts were 0.32 V off, where 0.25 was allowed and predicting no change gives 0.44. That supports a large change's direction, and not its size. The other quantities are unchecked. Measured with Ti alone, in other stacks: about +0.25 V for 1 nm of its oxide (Maeng et al., Applied Physics Letters 96, 082905, 2010).", "limits": "There is no silicon channel, gate metal or fixed charge, and the layer was put at the interface by hand. The potentials have no explicit long-range electrostatics. PET-MAD's energies favour large dipoles more than r²SCAN's do, so it probably exaggerates differences between layers. The slab's free faces can set its gap. The melt's height is fixed by an assumed volume for each oxide, which the added thickness mostly repeats.", "note": "This is one small glass. Its step scatters from glass to glass by 0.6 to 1.2 V, depending on the layer, so only the mean of many is a prediction. A state's shares are as the DFT code divides it among the atoms, and another division would give other shares.", "zero_of_the_shifts": "The blank only adds HfO₂ to HfO₂, which should shift nothing, yet its vacuum step lies 0.26 ± 0.05 V from that of the stack with no layer, for an unknown cause. So the zero of these shifts is unsure by about that much, and those from the blank were mostly more negative than the measured ones.", "threshold_shift_of_all_cells_V": {"mean": -0.002, "standard_error": 0.066, "cells": 128, "mean_from_the_stack_with_no_layer": 0.263}, "r2SCAN": {"vacuum_step_hafnia_less_silica_eV": -1.422, "slab_gap_eV": 3.043, "highest_filled_state_shares": {"O": 0.93, "Si": 0.0, "Hf": 0.04, "Ti": 0.03, "Ta": 0.0}, "lowest_empty_state_shares": {"O": 0.18, "Si": 0.0, "Hf": 0.01, "Ti": 0.77, "Ta": 0.03}, "threshold_shift_V": -0.281, "largest_force_left_eV_per_angstrom": 0.086, "dopants": {"Ta": {"effective_coordination_number": 4.55, "oxygen_bond_angstrom": 1.924, "share_of_its_oxygens_on_Si": 0.11, "share_of_its_oxygens_on_Hf": 0.56}, "Ti": {"effective_coordination_number": 4.13, "oxygen_bond_angstrom": 1.849, "share_of_its_oxygens_on_Si": 0.43, "share_of_its_oxygens_on_Hf": 0.3}}, "Si_O_Si_bridges": 43, "oxygens_on_one_Si": 10, "O_O_bonds": 0}, "structure_from_the_learned_potentials": {"cell_angstrom": [10.5, 10.5, 29.0], "elements": "O O O O O Si Si Si Si O Si Si O O O O O O O O Si Si O O Si Si O O O O Si O O Si Si O O Si O O Si Si Si Si O Si O O O O O O Si Si O O O Si O O O O O Si O O O O O Si O O Hf O Hf Hf Hf Hf O O O O O O O O O O O Hf O O O O O O O O O O O O O O Hf Hf Hf O O O O O Hf Hf Hf O O O O O Hf Hf Hf Hf Hf Hf O Hf O Hf Hf O O O O O Hf Hf O O Hf O O O O Ti O Ta O O O O O Ti Ti Ti O Ti O O O O O O O Ti O Ta O", "tags": "0110100111100100111001010110001111000011111110111000011100000000001110012211112111212112212221211212122112122121212112121221222211221111212221121111111111111111111111111", "positions_angstrom": [[1.5, 6.109, 8.581], [7.586, 1.909, 12.639], [9.244, 9.183, 11.578], [9.453, 1.032, 5.254], [9.347, 8.449, 14.191], [4.208, 8.184, 6.259], [9.647, 2.476, 6.049], [8.447, 8.671, 12.859], [10.339, 9.726, 10.541], [3.87, 9.702, 10.776], [7.703, 4.212, 9.557], [3.072, 6.487, 8.447], [7.533, 4.379, 7.95], [9.807, 4.555, 12.227], [8.498, 3.562, 5.635], [2.8, 2.696, 7.573], [2.084, 1.6, 9.783], [1.252, 4.08, 10.467], [5.325, 6.924, 11.847], [9.347, 2.106, 7.612], [7.524, 4.675, 6.364], [10.293, 4.774, 10.697], [7.769, 8.031, 7.693], [2.709, 2.557, 12.101], [6.704, 9.218, 7.722], [0.262, 7.105, 8.939], [7.812, 7.273, 12.392], [3.265, 4.152, 5.489], [8.193, 6.123, 5.979], [9.105, 8.671, 5.453], [1.53, 2.554, 10.982], [5.272, 3.055, 11.894], [9.494, 0.373, 9.706], [6.441, 2.118, 11.36], [9.963, 10.041, 5.765], [0.976, 9.902, 5.246], [5.645, 8.907, 6.537], [2.952, 1.328, 8.438], [5.996, 0.649, 10.919], [0.11, 2.135, 11.682], [6.736, 6.151, 12.002], [3.809, 6.527, 11.456], [7.038, 0.749, 13.86], [3.884, 3.595, 12.525], [10.112, 6.317, 10.206], [2.338, 2.895, 6.016], [5.472, 1.046, 13.938], [3.73, 6.68, 9.874], [7.118, 5.342, 10.611], [3.351, 7.867, 7.612], [0.69, 3.065, 5.884], [9.98, 10.101, 7.387], [4.397, 5.188, 6.127], [5.058, 10.311, 9.891], [5.921, 9.169, 9.151], [3.535, 5.014, 11.881], [5.934, 4.643, 5.924], [2.359, 10.478, 5.861], [3.961, 5.355, 7.695], [3.424, 9.337, 5.439], [2.252, 0.192, 7.493], [2.692, 1.472, 5.266], [4.458, 0.77, 8.701], [8.807, 7.499, 6.586], [10.143, 7.243, 7.449], [4.354, 6.725, 5.512], [0.443, 8.6, 9.524], [9.278, 3.989, 9.724], [7.078, 2.796, 10.057], [9.003, 0.622, 8.169], [7.481, 0.161, 7.739], [1.116, 10.099, 11.477], [3.9, 4.962, 23.325], [5.05, 3.211, 23.75], [8.077, 8.43, 19.603], [5.47, 3.404, 17.911], [0.321, 6.667, 18.462], [0.184, 10.158, 18.396], [10.3, 3.221, 23.754], [1.498, 10.196, 20.116], [4.037, 6.712, 19.909], [1.509, 3.198, 20.126], [2.608, 3.219, 23.701], [9.288, 6.661, 19.794], [5.37, 4.962, 21.936], [9.224, 3.19, 19.784], [4.602, 10.456, 16.383], [5.369, 8.464, 21.934], [10.296, 10.22, 23.749], [5.459, 10.053, 18.136], [7.854, 10.218, 23.7], [7.896, 8.468, 21.742], [5.371, 1.465, 21.931], [6.35, 1.476, 18.144], [2.605, 10.216, 23.697], [9.238, 10.145, 19.766], [1.362, 1.402, 18.213], [2.649, 1.471, 21.742], [9.558, 4.937, 17.804], [2.647, 8.469, 21.737], [10.241, 10.08, 16.259], [5.047, 10.214, 23.747], [5.044, 6.712, 23.749], [10.435, 2.968, 16.433], [5.467, 6.738, 18.311], [1.235, 10.22, 22.224], [2.766, 1.483, 19.69], [7.898, 4.966, 21.744], [10.296, 6.717, 23.75], [9.399, 8.288, 17.859], [7.853, 6.721, 23.7], [3.99, 10.39, 19.496], [6.488, 3.215, 22.224], [7.875, 1.458, 19.564], [1.238, 3.221, 22.226], [4.232, 8.354, 18.053], [8.517, 6.341, 15.73], [7.9, 1.47, 21.743], [6.73, 10.188, 20.038], [7.857, 3.218, 23.701], [2.982, 4.937, 19.598], [3.897, 8.464, 23.322], [9.148, 8.467, 23.328], [8.096, 4.936, 19.629], [6.484, 6.714, 22.225], [9.151, 4.967, 23.328], [2.603, 6.719, 23.693], [3.903, 1.464, 23.325], [1.544, 6.697, 20.087], [0.209, 3.155, 18.475], [6.486, 10.216, 22.224], [0.119, 8.469, 21.938], [4.012, 3.057, 19.489], [6.741, 3.233, 20.039], [7.819, 0.956, 15.259], [6.778, 8.494, 18.044], [9.151, 1.47, 23.329], [2.91, 8.452, 19.608], [0.121, 1.473, 21.938], [2.648, 4.964, 21.74], [1.233, 6.718, 22.221], [6.742, 6.761, 20.055], [9.244, 1.38, 17.925], [0.119, 4.968, 21.936], [3.978, 3.76, 14.118], [9.525, 1.232, 15.908], [1.34, 4.571, 15.096], [10.13, 4.81, 15.808], [2.681, 7.501, 12.089], [5.77, 6.465, 16.093], [8.916, 4.111, 14.574], [4.275, 5.127, 18.033], [6.403, 3.707, 16.021], [2.78, 3.291, 15.399], [3.946, 0.462, 14.821], [9.567, 7.993, 15.952], [6.806, 5.039, 18.152], [9.466, 2.832, 12.94], [10.075, 1.739, 14.205], [6.595, 5.227, 13.351], [1.473, 4.892, 18.215], [0.379, 6.8, 16.246], [2.509, 1.586, 14.914], [3.253, 9.718, 13.692], [1.403, 8.462, 18.243], [2.66, 9.311, 12.053], [3.813, 2.936, 16.788], [6.881, 5.303, 15.254], [7.323, 9.786, 13.248]]}, "structure_after_r2SCAN": {"cell_angstrom": [10.5, 10.5, 29.0], "elements": "O O O O O Si Si Si Si O Si Si O O O O O O O O Si Si O O Si Si O O O O Si O O Si Si O O Si O O Si Si Si Si O Si O O O O O O Si Si O O O Si O O O O O Si O O O O O Si O O Hf O Hf Hf Hf Hf O O O O O O O O O O O Hf O O O O O O O O O O O O O O Hf Hf Hf O O O O O Hf Hf Hf O O O O O Hf Hf Hf Hf Hf Hf O Hf O Hf Hf O O O O O Hf Hf O O Hf O O O O Ti O Ta O O O O O Ti Ti Ti O Ti O O O O O O O Ti O Ta O", "tags": "0110100111100100111001010110001111000011111110111000011100000000001110012211112111212112212221211212122112122121212112121221222211221111212221121111111111111111111111111", "positions_angstrom": [[1.5, 6.109, 8.581], [7.586, 1.785, 12.575], [9.233, 9.041, 11.461], [9.453, 1.032, 5.254], [9.402, 8.258, 14.041], [4.208, 8.184, 6.259], [9.647, 2.476, 6.049], [8.462, 8.528, 12.752], [10.341, 9.691, 10.509], [3.829, 9.639, 10.724], [7.708, 4.161, 9.537], [3.072, 6.487, 8.447], [7.533, 4.379, 7.95], [9.807, 4.486, 12.223], [8.498, 3.562, 5.635], [2.8, 2.696, 7.573], [2.07, 1.578, 9.762], [1.262, 4.085, 10.458], [5.307, 6.859, 11.87], [9.347, 2.106, 7.612], [7.524, 4.675, 6.364], [10.297, 4.761, 10.701], [7.769, 8.031, 7.693], [2.696, 2.516, 12.064], [6.704, 9.218, 7.722], [0.262, 7.096, 8.937], [7.806, 7.136, 12.323], [3.265, 4.152, 5.489], [8.193, 6.123, 5.979], [9.105, 8.671, 5.453], [1.531, 2.549, 10.939], [5.264, 2.963, 11.807], [9.489, 0.351, 9.702], [6.451, 2.034, 11.309], [9.963, 10.041, 5.765], [0.976, 9.902, 5.246], [5.645, 8.907, 6.537], [2.952, 1.328, 8.438], [5.994, 0.567, 10.887], [0.102, 2.088, 11.564], [6.703, 6.051, 11.948], [3.797, 6.47, 11.445], [7.071, 0.603, 13.775], [3.901, 3.518, 12.47], [10.132, 6.31, 10.219], [2.338, 2.895, 6.016], [5.507, 0.907, 13.875], [3.749, 6.658, 9.866], [7.058, 5.282, 10.542], [3.351, 7.867, 7.612], [0.69, 3.065, 5.884], [9.98, 10.101, 7.387], [4.397, 5.188, 6.127], [5.03, 10.263, 9.866], [5.904, 9.13, 9.133], [3.561, 4.947, 11.851], [5.934, 4.643, 5.924], [2.359, 10.478, 5.861], [3.961, 5.355, 7.695], [3.424, 9.337, 5.439], [2.252, 0.192, 7.493], [2.692, 1.472, 5.266], [4.458, 0.77, 8.701], [8.807, 7.499, 6.586], [10.143, 7.243, 7.449], [4.354, 6.725, 5.512], [0.489, 8.594, 9.489], [9.285, 3.992, 9.712], [7.13, 2.721, 10.03], [9.003, 0.622, 8.169], [7.481, 0.161, 7.739], [1.082, 10.062, 11.492], [3.948, 4.602, 23.1], [5.098, 2.851, 23.524], [8.133, 8.088, 19.382], [5.553, 3.046, 17.701], [0.385, 6.34, 18.256], [0.255, 9.834, 18.186], [10.348, 2.861, 23.528], [1.548, 9.854, 19.892], [4.089, 6.358, 19.685], [1.566, 2.852, 19.9], [2.656, 2.859, 23.475], [9.355, 6.328, 19.588], [5.419, 4.602, 21.71], [9.282, 2.86, 19.591], [4.58, 10.193, 16.266], [5.418, 8.104, 21.708], [10.345, 9.86, 23.523], [5.52, 9.704, 17.955], [7.903, 9.858, 23.474], [7.945, 8.108, 21.516], [5.42, 1.106, 21.705], [6.435, 1.116, 17.932], [2.654, 9.856, 23.471], [9.287, 9.81, 19.533], [1.441, 1.064, 17.992], [2.698, 1.111, 21.516], [9.626, 4.611, 17.617], [2.696, 8.11, 21.511], [10.324, 9.804, 16.073], [5.096, 9.855, 23.521], [5.093, 6.353, 23.523], [10.559, 2.678, 16.23], [5.521, 6.39, 18.091], [1.284, 9.861, 21.998], [2.838, 1.137, 19.472], [7.947, 4.607, 21.519], [10.344, 6.357, 23.524], [9.465, 7.962, 17.656], [7.902, 6.361, 23.474], [4.045, 10.034, 19.304], [6.537, 2.855, 21.998], [7.941, 1.122, 19.345], [1.287, 2.861, 22.0], [4.301, 8.01, 17.852], [8.582, 6.084, 15.565], [7.948, 1.11, 21.517], [6.782, 9.832, 19.821], [7.906, 2.858, 23.475], [3.043, 4.582, 19.374], [3.946, 8.104, 23.097], [9.197, 8.108, 23.102], [8.155, 4.602, 19.409], [6.533, 6.354, 21.999], [9.2, 4.607, 23.103], [2.652, 6.36, 23.467], [3.952, 1.104, 23.099], [1.605, 6.341, 19.861], [0.266, 2.806, 18.277], [6.535, 9.856, 21.998], [0.168, 8.11, 21.712], [4.073, 2.705, 19.285], [6.791, 2.897, 19.796], [7.875, 0.757, 15.165], [6.846, 8.153, 17.821], [9.2, 1.11, 23.103], [2.97, 8.107, 19.389], [0.17, 1.113, 21.712], [2.697, 4.604, 21.514], [1.282, 6.358, 21.995], [6.802, 6.398, 19.824], [9.339, 1.094, 17.738], [0.168, 4.609, 21.71], [4.018, 3.63, 14.067], [9.622, 0.968, 15.721], [1.338, 4.315, 14.827], [10.193, 4.547, 15.645], [2.642, 7.419, 12.06], [5.824, 6.172, 15.925], [8.878, 3.83, 14.503], [4.358, 4.756, 17.829], [6.396, 3.381, 15.8], [2.793, 3.068, 15.293], [3.972, 0.338, 14.741], [9.638, 7.7, 15.764], [6.907, 4.696, 17.893], [9.461, 2.705, 12.843], [10.083, 1.509, 14.011], [6.614, 5.036, 13.227], [1.552, 4.552, 17.965], [0.45, 6.483, 16.053], [2.473, 1.422, 14.724], [3.299, 9.588, 13.627], [1.469, 8.127, 18.025], [2.63, 9.231, 12.011], [3.889, 2.536, 16.604], [6.937, 4.996, 15.114], [7.35, 9.643, 13.157]]}, "run_times": ["melt and quench of 2 cells with the learned potential PET-MAD, 64 runs (169 atoms): 2,321 to 8,262 s each on 4 vCPUs (AMD EPYC, Intel Xeon).", "r²SCAN relaxation, 128 runs (169 atoms): 108 to 1,834 s each on 16 vCPUs (AMD EPYC, Intel Xeon).", "HSE06 single point, 4 runs (169 atoms): 456 to 996 s each on 16 vCPUs (AMD EPYC, Intel Xeon)."]}